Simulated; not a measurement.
{"material": "amorphous Sb₅₀Se₅₀", "nominal_atomic_percent": {"Sb": 50.0, "Se": 50.0}, "how_its_cells_were_made": "A learned potential (a NEP) cooled 6 melts of about 100 atoms (starting temperature 1200 K) at 0.7 K/ps, under 0.3 GPa, and another, PET-MAD, annealed them. VASP, in r²SCAN+rVV10 without spin, then relaxed each glass's atoms and volume at 0 K. The melts were cooled under a load, which was chosen to bring six trial glasses near their measured densities. So fast a quench leaves more disorder than a real glass has, and the composition may really crystallise or unmix.", "remarks": ["Some of these results are doubtful; see the notes after them."], "cell": "Number 2 of 5. One cell's values scatter about the glass's.", "atoms_in_the_cell": {"Sb": 50, "Se": 50}, "structure": {"method": "A learned potential's quench, last relaxed in r²SCAN+rVV10 by our DFT code.", "cubic_cell_side_angstrom": 14.581, "positions_angstrom": {"Sb": [[10.99, 4.99, 8.3], [10.12, 0.36, 7.57], [8.09, 2.19, 6.58], [9.89, 13.09, 0.33], [0.22, 14.06, 13.25], [7.19, 6.92, 13.59], [9.37, 3.43, 2.7], [0.61, 8.44, 7.99], [3.85, 5.91, 7.1], [11.94, 11.44, 6.24], [12.18, 2.96, 14.44], [8.34, 12.5, 2.72], [10.41, 10.41, 3.93], [1.12, 3.92, 9.76], [1.33, 11.16, 1.53], [1.71, 0.41, 2.32], [0.79, 3.83, 5.37], [11.72, 2.29, 9.03], [3.8, 2.85, 14.25], [4.87, 12.28, 9.69], [11.68, 3.54, 4.5], [12.91, 5.4, 2.65], [14.58, 8.83, 4.34], [6.16, 12.13, 5.49], [0.27, 4.76, 13.21], [3.67, 0.31, 9.25], [7.52, 13.3, 8.98], [6.6, 6.37, 9.35], [7.65, 0.21, 13.97], [8.44, 8.48, 5.1], [7.46, 8.89, 8.18], [3.36, 7.84, 14.42], [5.39, 3.71, 10.67], [0.36, 9.92, 12.2], [14.37, 14.03, 8.36], [10.2, 9.98, 10.49], [10.81, 13.63, 11.88], [5.66, 1.03, 3.55], [5.97, 3.24, 1.8], [8.5, 1.0, 4.03], [12.56, 10.27, 0.79], [4.85, 11.33, 0.11], [1.86, 6.31, 11.27], [1.95, 11.62, 6.18], [9.67, 4.17, 11.96], [4.0, 4.89, 3.02], [8.57, 11.05, 13.41], [9.07, 7.68, 1.23], [12.19, 6.98, 12.5], [7.35, 10.12, 1.3]], "Se": [[7.98, 6.6, 3.4], [8.84, 0.75, 11.6], [14.09, 14.02, 1.27], [13.51, 2.91, 2.13], [7.4, 4.26, 13.28], [6.25, 9.73, 4.34], [10.2, 1.65, 0.98], [1.4, 2.58, 12.55], [13.07, 8.32, 6.38], [6.15, 13.71, 1.78], [6.43, 5.47, 6.91], [10.8, 9.28, 13.81], [3.21, 0.35, 0.24], [6.3, 12.71, 12.82], [2.79, 12.71, 3.08], [14.03, 11.53, 4.64], [4.79, 9.39, 12.9], [0.93, 11.0, 8.51], [6.25, 0.38, 7.36], [3.35, 3.3, 5.08], [12.75, 0.73, 11.88], [7.5, 10.09, 10.46], [0.62, 5.35, 7.5], [1.68, 14.22, 6.61], [10.97, 12.32, 9.53], [11.0, 5.25, 0.2], [13.27, 11.84, 12.84], [3.63, 3.64, 8.67], [14.44, 8.61, 14.47], [13.94, 1.95, 7.77], [11.97, 8.55, 2.91], [4.83, 1.17, 11.44], [4.56, 11.12, 7.37], [9.78, 6.76, 11.51], [4.1, 5.44, 12.23], [9.92, 4.97, 5.96], [8.79, 4.01, 9.41], [3.26, 9.37, 1.98], [4.22, 7.6, 9.05], [2.19, 4.18, 1.23], [0.68, 5.93, 3.82], [11.53, 14.03, 5.59], [1.4, 14.13, 10.42], [2.23, 8.59, 5.93], [13.07, 4.77, 11.16], [5.43, 6.73, 0.97], [10.08, 8.73, 8.19], [2.19, 11.84, 13.77], [8.24, 11.73, 6.96], [13.09, 8.74, 10.62]]}}, "density": {"method": "The volume that VASP's r²SCAN+rVV10 gave after the learned potential's quench.", "known_error": "It was about 4% under the measured density in 32 chalcogenide glasses and films.", "g_per_cm3": 5.38}, "thermal_conductivity": {"method": "Calculated by the harmonic theory of Allen and Feldman, in r²SCAN+rVV10 without spin, by our plane-wave PAW DFT code. That relaxed the cell's atoms again at its volume, to 0.003 eV/Å, and found its force constants by perturbation theory, at 300 eV and Γ. They were interpolated to 4×4×4 wavevectors, with the long-ranged forces of the Born charges. A mode's diffusivity sums its couplings to the others by the heat flux, and we gave that sum's delta function a Gaussian's standard deviation of 0.33 meV, which is four spacings of the lower half of the modes. The modes have Bose–Einstein statistics, and the structure is frozen at every temperature. Anharmonicity, the long free paths of sound waves, any electrons' heat and a film's interfaces are left out.", "known_error": "It usually reads low, and it failed its check on changes. For about 35 chalcogenide glasses and films at room temperature, it gave a median of about 0.75 of the measured value, and 0.6 to 1.15 for eight in ten. Most bulk selenides read about 0.7, as did Ge₂Sb₂Te₅, the best-measured film, while one laboratory's films and two Te-rich glasses mostly read high. It followed the changes among bulk Ge–Ga–Se glasses, but among like tellurides it did worse than assuming none. Other temperatures are unchecked, and many such glasses soften or crystallise below 600 K.", "at_300_k_w_per_m_k": 0.176, "along_x_y_and_z_at_300_k_w_per_m_k": [0.185, 0.181, 0.161], "by_temperature_w_per_m_k": {"100 K": 0.158, "150 K": 0.168, "200 K": 0.172, "250 K": 0.175, "300 K": 0.176, "400 K": 0.177, "500 K": 0.178, "600 K": 0.178}}, "dielectric_response": {"method": "Perturbation theory in r²SCAN+rVV10 by our DFT code, on one shifted k-point, with the ions' part from the harmonic modes at Γ. One soft mode can dominate that part in a cell.", "known_error": "These weren't checked against measurements, and defect levels in a quenched cell's gap can inflate them. In 99 chalcogenide cells the electronic constant was a median 6% above that of a method in VASP, and the static one 9%. In this cell, the program warned that the k-points may be too few for this response.", "electronic_dielectric_constant": 14.3, "static_dielectric_constant": 33.9, "mean_born_charges_e": {"Sb": 2.44, "Se": -2.44}}, "notes_on_the_results": {"remarks": ["1 of the 6 melts ended with crystallites or stacked layers, and is left out."]}, "run_times": ["r²SCAN+rVV10 relaxation, perturbation theory with a field and Allen–Feldman sums in our DFT code (100 atoms): 1,108 s on 16 vCPUs (AMD EPYC)."]}